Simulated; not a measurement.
{"formula": "Nb2OF8", "space_group": "P2/c", "property": "refractive index and optical absorption", "method": {"name": "r²SCAN+rVV10 by independent particles, moved to HSE06's gap, without excitons, local fields, phonons or spin–orbit coupling", "program": "dft", "known_error": "In our tests on 54 crystals with direct gaps over 1.2 eV, it missed the refractive index measured below the gap by 3% on average, while Abbe numbers were about a quarter too high, and absorption near the edge was often only half the measured."}, "notes": ["Local fields would lower the index and the absorption most for light polarised perpendicular to its chains.", "The onsets share the error of HSE06's gap. In our tests on 35 oxides of early transition metals to which it gave over 4 eV, HSE06's gap was always wider than the measured one, mostly an edge of absorption, by 1.0 eV on average.", "Coordinates of k are in the reciprocal axes of the conventional cell.", "The remaining notes are on the crystal's structure and ground state.", "In a wide-gap oxide of Ti, V, Nb, Ta, Mo or W, the gap in r²SCAN+rVV10 is typically 0 to 15% below the measured edge of absorption, by our tests."], "caution": "The crystal's structure or ground state is in some doubt; see the notes after the results.", "structure": {"cell": {"a": 8.514, "b": 4.965, "c": 15.336, "beta": 105.94}, "sites": [["Nb", "4g", 0.036, 0.0937, 0.1538], ["Nb", "4g", 0.422, 0.2376, 0.6197], ["O", "4g", 0.2048, 0.06, 0.6277], ["F", "2e", 0, 0.8149, 0.25], ["F", "2f", 0.5, 0.9249, 0.25], ["F", "4g", 0.0197, 0.4261, 0.0987], ["F", "4g", 0.1374, 0.069, 0.9286], ["F", "4g", 0.1485, 0.2335, 0.2775], ["F", "4g", 0.3273, 0.3804, 0.5074], ["F", "4g", 0.3518, 0.5175, 0.682], ["F", "4g", 0.3656, 0.3508, 0.8595], ["F", "4g", 0.4642, 0.105, 0.081]], "relaxed_in": "r²SCAN+rVV10", "starting_structure": "a calculated one from the Materials Project"}, "values": {"refractive_index_at_long_wavelengths": 1.66, "electronic_permittivity": 2.74, "refractive_index_at_589_nm": 1.68, "refractive_index_at_589_nm_by_polarisation": {"nearly perpendicular to the ab plane": 1.63, "along b": 1.67, "at 4° from a": 1.74}, "birefringence_at_long_wavelengths": 0.098, "birefringence_at_589_nm": 0.108, "abbe_number": 44, "onset_of_direct_absorption_at_1_per_μm_eV": 6.39, "onset_above_band_gap_eV": 0.01, "onset_of_direct_absorption_at_10_per_μm_eV": 6.49, "direct_absorption_at_589_nm_per_μm": 0, "efficiency_of_an_ideal_solar_cell_0.5_μm_thick_by_direct_absorption_percent": 0.0}, "ground_state": {"method": "r²SCAN+rVV10", "program": "dft", "energy_above_hull_meV_per_atom": 42, "magnetic_order": "none"}, "notes_on_the_results": {"notes": ["Every transition is moved up by 1.25 eV, which makes the least direct gap 6.39 eV, as in HSE06. That is also its band gap, to within 0.02 eV.", "The transition across r²SCAN+rVV10's least direct gap, at the zone-boundary point k = (0.5, 0.5, 0), is weak: its Kane energy 2|p|²/m is 0.12 eV, as a mean over polarisations. Several states lie at each end, and the Kane energy is summed over those at one end. The first transition at that point whose mean Kane energy is 1 eV or more lies 0.25 eV higher.", "Some polarisation reaches 1 per μm at 6.39 eV, and at 6.68 eV all of them do, a spread of 0.29 eV. The first polarisation lies at 3° from a and the last nearly perpendicular to the ab plane, 87° apart.", "Up to 13 eV, the mean ε₂, smoothed by 0.1 eV, has peaks of 2.5 at 6.8 eV, 4.9 at 7.9 eV and 3.0 at 12.1 eV.", "The remaining notes are on the crystal's structure and ground state.", "The crystal's relaxation moved far from the starting structure."]}, "run_times": {"this_property": ["HSE06 single point with band energies (44 atoms, 8 k-points, bands at 6 k-points): 68 s on 16 vCPUs (AMD EPYC).", "r²SCAN+rVV10 single point with independent-particle optics (44 atoms, 36 k-points, 18-point k-mesh for the optics, 349 bands, k·p interpolation between the k-points): 59 s on 16 vCPUs (AMD EPYC).", "r²SCAN+rVV10 single point with independent-particle optics (44 atoms, 36 k-points, 1 k-point for the optics, 123 empty bands): 42 s on 16 vCPUs (AMD EPYC).", "Together these used 45 vCPU-minutes."]}}